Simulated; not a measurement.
{"formula": "Cu3Mn3Te8", "space_group": "R-3m", "property": "electric field gradients and quadrupole couplings", "method": {"name": "r²SCAN", "program": "dft", "known_error": "In our tests on 74 crystals, none a known magnet or with a U, 83 quadrupole couplings lay typically 10% from the measured ones, but small ones can be far off, and in four salts with nearly degenerate d orbitals Fe's Mössbauer splittings were mostly 1.6 to 3 times too large."}, "notes": ["The gradients are for atoms at rest. Vzz is the tensor's principal value of largest size. A coupling is the size of eQVzz/h, for the isotope's tabulated quadrupole moment Q (Stone, IAEA, INDC(NDS)-0833, 2021). A site's number counts its element's sites in the structure's order.", "Spin–orbit coupling is left out, which can move the gradients at and beside Te. In our tests it moved some heavy elements' by next to nothing, and Bi's in Bi₂Se₃ by over half.", "The gradients are those of the magnetic state, whose order, uneven filling of the orbitals or slight distortion can give a site a gradient or an asymmetry that the structure's symmetry forbids. Where it makes a site's atoms differ, the largest is given. An NQR line leaves out the hyperfine field of that order, which would split it.", "The remaining notes are on the crystal's structure and ground state.", "r²SCAN can give a metal moments that are too large, or that the real one lacks, and can choose the wrong order."], "caution": "Some of these results are doubtful; see the notes after them.", "values": {"sites": {"Cu1": {"Vzz_1e21_V_per_m2": -0.26, "asymmetry": 0.0, "Vzz_axis": "along c", "isotope": "63Cu", "quadrupole_coupling_size_MHz": 1.37, "highest_NQR_line_MHz": 0.685}, "Cu2": {"Vzz_1e21_V_per_m2": 0.0}, "Mn": {"Vzz_1e21_V_per_m2": 0.46, "asymmetry": 0.51, "isotope": "55Mn", "quadrupole_coupling_size_MHz": 3.65, "highest_NQR_line_MHz": 1.05}, "Te1": {"Vzz_1e21_V_per_m2": null}, "Te2": {"Vzz_1e21_V_per_m2": 5.2, "asymmetry": 0.07}}}, "structure": {"cell": {"a": 7.913, "c": 19.54}, "sites": [["Cu", "3a", 0, 0, 0], ["Cu", "6c", 0, 0, 0.3767], ["Mn", "9d", 0.5, 0, 0.5], ["Te", "6c", 0, 0, 0.2454], ["Te", "18h", 0.1576, 0.8424, 0.0849]], "relaxed_in": "r²SCAN", "starting_structure": "a calculated one from the Alexandria database"}, "ground_state": {"method": "r²SCAN", "program": "dft", "energy_above_hull_meV_per_atom": 35, "magnetic_order": "ferromagnetic"}, "notes_on_the_results": {"notes": ["In 10²¹ V/m², Vzz comes out as +1.03 (asymmetry 0.00) at Te1. That isn't given as a value, since it changes much with the k-points.", "At Cu1, a coarser mesh of k-points changes the gradient by 10%.", "By Löwdin's projections, Cu1's d orbitals hold 9.67 electrons, and dxy + dx²−y² − (dxz + dyz)/2 − dz² is −0.01, with z along the axis of Vzz. These counts move charge from anions to cations, so they compare only between sites with like neighbours, and to about 0.03 electron. A positive imbalance makes Vzz more positive, but uneven p orbitals, which aren't counted, often outweigh it.", "At Cu2, Vzz is under 0.005 in size, and is counted as zero.", "At Mn and Te2, a coarser mesh of k-points may change the gradient by up to a quarter, or by 0.04 × 10²¹ V/m² where it is small."]}, "run_times": {"this_property": ["r²SCAN single point with electric field gradients, 2 runs (14 atoms, spin-polarised): 59 s (320 k-points) and 79 s (8×8×8 k-mesh) on 16 vCPUs (AMD EPYC).", "r²SCAN single point (14 atoms, 400 k-points, spin-polarised): 61 s on 16 vCPUs (AMD EPYC).", "Together these used 53 vCPU-minutes."]}}